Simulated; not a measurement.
{"formula": "Ta2FeGa3", "space_group": "P6_3/mmc", "property": "magnetic ground state among collinear orders", "method": {"name": "r²SCAN", "program": "dft", "known_error": "On metals of V to Ni other than oxides and halides in our tests, it told rightly whether a magnet has a net moment or is an antiferromagnet in 82 of 96, made strong magnets' net moments 14% too large on average, and gave moments to 13 of 22 that have no magnetic order. Its competing phases and elements may have used any of our builds. Put on one zero, their energies agreed within 0.13 meV per atom in nine of ten, but about one magnetic run in fifty ended in another state."}, "notes": ["The moments are spins alone, and a site's is that within a sphere whose radius is about 0.4 of its atom's shortest bond.", "The values with spin–orbit coupling rest on a further run, with no atom moved and the spins started along c. All the others leave it out.", "Plain r²SCAN's moments in the antiferromagnetic metals that we tested were about right where the measured ones are large, but 1 to 2 μB too high where those are about 2 μB or less. Plain r²SCAN also gives moments, small or large, to many metals that have no magnetic order."], "caution": "Some of these results are doubtful; see the notes after them.", "structure": {"cell": {"a": 5.025, "c": 8.014}, "sites": [["Ta", "4f", "1/3", "2/3", 0.0643], ["Fe", "2a", 0, 0, 0], ["Ga", "6h", 0.8314, 0.6628, 0.25]], "relaxed_in": "r²SCAN", "starting_structure": "a calculated one from the Alexandria database"}, "values": {"magnetic_order": "antiferromagnetic", "kind_of_order_is_decided_in_this_method": true, "net_moment_μB_per_formula_unit": 0.0, "site_moments_μB": {"Ta": [0.06, -0.06], "Fe": [2.27, -2.27]}, "with_spin_orbit": {"sizes_of_spin_moments_μB": {"Fe": 2.28}}, "without_it_on_the_same_k_points": {"sizes_of_spin_moments_μB": {"Fe": 2.28}}, "list_of_orders": [{"order": "the ground state's order (spins opposed in all of the Fe–Fe pairs at 4.03 Å and none at 5.01 Å)", "energy_meV_per_magnetic_atom": -50}, {"order": "spins opposed in half of the Fe–Fe pairs at 4.03 Å and none at 5.01 Å", "energy_meV_per_magnetic_atom": -23}, {"order": "parallel spins", "energy_meV_per_magnetic_atom": 0}, {"order": "spins opposed in all of the Fe–Fe pairs at 4.03 Å and 2/3 at 5.01 Å", "energy_meV_per_magnetic_atom": 6.0}]}, "ground_state": {"method": "r²SCAN", "program": "dft", "energy_above_hull_meV_per_atom": 0}, "notes_on_the_results": {"notes": ["By their coarse meshes of k-points, the list's energies can be several meV off.", "Spins are opposed in all of the Fe–Fe pairs at 4.01 Å and in none at 5.02 Å. The spins form alternating (001) layers, 4.0 Å apart.", "This is the lowest state found from 12 collinear starts. The list's distances and energies, per Fe, are from rougher runs with fewer k-points, on the structure relaxed from parallel spins. With the two compared states relaxed and with the full k-points, this state lies 63 meV per Fe below parallel spins. The list leaves out further states, from +21 up."]}}